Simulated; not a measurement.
{"reaction": "GeH3(hmds) → GeH3 + hmds", "what": "Loss of hmds from (bis(trimethylsilyl)amino)germane as a radical, in the gas", "ligands": {"hmds": "bis(trimethylsilyl)amido"}, "about": "Each species is calculated as one uncharged molecule in vacuum, in its lowest form found, whatever its form in a real solid, liquid or vapour. Molecules are chosen to fill series, and some have never been made.", "series": ["Loss of hmds from MH3(hmds) as a radical, in the gas", "Loss of X from GeH3X as a radical, in the gas", "Loss of hmds from Ge(hmds)Z3 as a radical, in the gas"], "method": {"program": "The DFT code, in Gaussian basis sets, with all electrons and scalar relativity (X2C).", "structures": "Shapes, conformers and spins were searched with the learned potential OrbMol-v2. The lowest few of each spin were then relaxed in PBE0-D3(BJ), which also gave the harmonic vibrations. That used x2c-TZVPPall on C and H, and the energies' basis on other atoms.", "energies": "Single points on those structures, each with a search for lower electronic states, in x2c-TZVPPall (quadruple zeta from K on) with added diffuse functions, and with no counterpoise correction. Open shells are unrestricted, and so is a singlet where that lowers it. Each species has the spin that is lowest in ωB97M-V, which is the main method. ωB97M(2) is a double hybrid.", "CCSD(T)": "On restricted Hartree–Fock orbitals, in x2c-TZVPPall, plus MP2's change on going to x2c-QZVPPall with added diffuse functions. Hf to Hg instead have cc-pwCVTZ-PP and cc-pwCVQZ-PP, with core potentials. The valence is correlated, with any shells just under it, and the rest is frozen. It isn't extrapolated to a complete basis.", "thermal_terms": "An ideal gas at 1 bar, of rigid rotors with PBE0-D3(BJ)'s unscaled harmonic vibrations. The entropy of modes under about 100 cm⁻¹ is damped by Grimme's formula. Only one conformer counts, so entropies and free energies of floppy molecules are rough. All the methods share these terms, and the spin–orbit shift.", "charges_and_bond_orders": "Intrinsic charges and spin populations come from the DFT code's own form of intrinsic atomic orbitals, and bond orders are Wiberg–Mayer indices in similar orbitals.", "spin_orbit_coupling": "Only degenerate radicals' first-order lowering is counted, from their PBE0 orbitals, or for a free atom from the DFT code's built-in PBE atom."}, "check_against_measurements": "This reaction counts as unchecked, as the check had too few cases like it. On 36 measured main-group bond enthalpies (nearly all to H, halogens or alkyls, and none of them to Ga or In), ωB97M-V is off by a mean of 10 kJ/mol (3.1%), and passes the marks that were set beforehand.", "check_of_the_search": "Of 139 random reactions that were searched again, with 2.5 times the effort and other random starts, 0 of 263 species and 2 of 32 saddles came out over 4 kJ/mol lower. The largest fall in a barrier was 41 kJ/mol (13%). The reaction enthalpies moved by a mean of 0.1 kJ/mol (0.04%). That leaves out 1 whose repeat hadn't ended.", "products_less_reactants": {"enthalpy_at_298_K_kJ_per_mol": {"ωB97M-V": 368.3, "PBE0-D3(BJ)": 357.4, "r²SCAN-D4": 339.6, "ωB97M(2)": 379.1, "CCSD(T)": 378.0}, "agreement": "The 5 values agree on its sign. They span 39 kJ/mol, or 11% of ωB97M-V's.", "its_parts_kJ_per_mol": {"ωB97M-V electronic energy": 382.0, "spin–orbit shift": 0.0, "PBE0-D3(BJ) zero-point energy": -18.7, "heating to 298 K": 5.0}, "PBE0-D3(BJ)_entropy_at_298_K_J_per_mol_K": 190, "ωB97M-V_Gibbs_energy_at_1_bar_kJ_per_mol": {"298 K": 312, "500 K": 273, "700 K": 235}, "D3(BJ)_dispersion's_part_of_PBE0's_value_kJ_per_mol": 21.2}, "the_broken_bond_in_PBE0-D3(BJ)": {"ligand": "hmds", "distances_Å": {"Ge–N": 1.846}, "bond_order": 0.87, "relaxed_force_constant_N_per_m": 324, "ligand's_intrinsic_charge_e": -0.33, "ligand's_Bader_charge_e": -0.54, "electronic_energy_to_part_the_unrelaxed_fragments_kJ_per_mol": 381, "their_relaxation_afterwards_kJ_per_mol": {"the rest": -1, "the ligand": -11}}, "ceilings_on_the_rate": {"method": "A rough ceiling, as no path was searched: the equilibrium constant, times the rate at which the two products would rejoin if every collision of hard spheres 5 Å across did so, and at most kT/h. A barrier to rejoining, a change of spin or the need to line up makes the real rate lower, perhaps by powers of ten. It's the forward rate alone, in the high-pressure limit, so a small molecule at a reactor's pressure can be far slower, and a surface far faster. The rates aren't checked against measurements, and an error of 10 kJ/mol changes one 8-fold at 300 °C. The methods share their entropies, whose error can be tenfold too, and isn't in the spread.", "200 °C": {"log10_of_the_rate_per_s": {"ωB97M-V": -21.0, "PBE0-D3(BJ)": -19.8, "r²SCAN-D4": -17.8, "ωB97M(2)": -22.2, "CCSD(T)": -22.0}, "spread_across_methods_in_powers_of_ten": 4.4, "in_ωB97M-V": {"set_by": "the products' parting", "ΔH_kJ_per_mol": 368, "log10_of_the_prefactor_of_exp(−ΔH/RT)_per_s": 19.6}}, "300 °C": {"log10_of_the_rate_per_s": {"ωB97M-V": -13.9, "PBE0-D3(BJ)": -12.9, "r²SCAN-D4": -11.3, "ωB97M(2)": -14.9, "CCSD(T)": -14.8}, "spread_across_methods_in_powers_of_ten": 3.6, "in_ωB97M-V": {"set_by": "the products' parting", "ΔH_kJ_per_mol": 367, "log10_of_the_prefactor_of_exp(−ΔH/RT)_per_s": 19.5}}, "400 °C": {"log10_of_the_rate_per_s": {"ωB97M-V": -9.0, "PBE0-D3(BJ)": -8.1, "r²SCAN-D4": -6.8, "ωB97M(2)": -9.8, "CCSD(T)": -9.7}, "spread_across_methods_in_powers_of_ten": 3.1, "in_ωB97M-V": {"set_by": "the products' parting", "ΔH_kJ_per_mol": 366, "log10_of_the_prefactor_of_exp(−ΔH/RT)_per_s": 19.4}}}, "species": [{"species": "GeH3(hmds)", "name": "(bis(trimethylsilyl)amino)germane", "formula": "C6H21GeNSi2", "spin": "singlet", "starts_relaxed": {"by the learned potential": 32, "by DFT, until clearly higher": 2}, "in_PBE0-D3(BJ)": {"bonds_to_the_centre": [{"ligand": "H", "count": 3, "distances_Å": {"Ge–H": 1.532}, "bond_order": 0.93, "relaxed_force_constant_N_per_m": 260, "ligand's_intrinsic_charge_e": -0.11}, {"ligand": "hmds", "count": 1, "distances_Å": {"Ge–N": 1.846}, "bond_order": 0.87, "relaxed_force_constant_N_per_m": 324, "ligand's_intrinsic_charge_e": -0.33}], "angles_degrees": {"H–Ge–H": [109], "H–Ge–N": [108, 111]}, "centre's_charge_e": {"intrinsic": 0.62, "Bader": 1.61}, "dipole_moment_D": 0.21, "highest_filled_level_eV": -6.82, "orbital_gap_eV": 6.48, "zero_point_energy_kJ_per_mol": 663.7, "entropy_at_298_K_J_per_mol_K": 568, "strongest_harmonic_infrared_bands_[cm⁻¹,km/mol]": [[839, 144], [861, 201], [878, 200], [986, 528], [1272, 166]], "atoms_Å": "Ge 0.000 0.000 0.000; H -0.022 -1.327 -0.766; H 0.652 1.066 -0.880; H 0.815 -0.169 1.283; C -1.073 3.443 0.128; Si -2.222 2.046 -0.362; C -2.219 1.859 -2.227; C -3.950 2.536 0.168; N -1.716 0.556 0.391; Si -2.760 -0.580 1.200; C -3.996 -1.316 -0.001; C -3.671 0.200 2.639; C -1.728 -1.980 1.905; H -1.062 3.565 1.213; H -1.412 4.384 -0.313; H -0.047 3.275 -0.202; H -1.231 1.588 -2.606; H -2.517 2.790 -2.716; H -2.920 1.078 -2.534; H -4.695 1.760 -0.017; H -3.990 2.806 1.224; H -4.243 3.416 -0.410; H -3.477 -1.841 -0.808; H -4.626 -0.550 -0.457; H -4.653 -2.033 0.498; H -4.468 0.873 2.323; H -4.124 -0.585 3.250; H -2.983 0.762 3.275; H -2.396 -2.677 2.417; H -1.192 -2.546 1.140; H -1.001 -1.623 2.637"}}, {"species": "GeH3", "name": "germanium trihydride", "formula": "H3Ge", "spin": "doublet", "⟨S²⟩_in_ωB97M-V": 0.751, "starts_relaxed": {"by the learned potential": 16, "by DFT, until clearly higher": 3}, "in_PBE0-D3(BJ)": {"bonds_to_the_centre": [{"ligand": "H", "count": 3, "distances_Å": {"Ge–H": 1.531}, "bond_order": 0.98, "relaxed_force_constant_N_per_m": 261, "ligand's_intrinsic_charge_e": -0.07}], "angles_degrees": {"H–Ge–H": [111]}, "centre's_charge_e": {"intrinsic": 0.21, "Bader": 0.98}, "centre's_intrinsic_spin_population": 0.97, "dipole_moment_D": 0.02, "highest_filled_level_eV": -6.28, "orbital_gap_eV": 3.5, "zero_point_energy_kJ_per_mol": 52.6, "entropy_at_298_K_J_per_mol_K": 230, "strongest_harmonic_infrared_bands_[cm⁻¹,km/mol]": [[697, 41], [858, 100], [2096, 14], [2142, 283]], "atoms_Å": "Ge 0.000 0.000 0.000; H -1.111 -0.764 -0.724; H 1.319 -0.076 -0.774; H -0.406 1.453 0.260"}}, {"species": "hmds", "name": "bis(trimethylsilyl)aminyl radical", "formula": "C6H18NSi2", "smiles": "C[Si](C)(C)[N][Si](C)(C)C", "spin": "doublet", "⟨S²⟩_in_ωB97M-V": 0.754}], "run_times": ["search over shapes, conformers and spins, with the learned potential OrbMol-v2, 3 runs (4 to 31 atoms): 13 to 245 s each on 4 vCPUs (AMD EPYC, Intel Xeon).", "PBE0-D3(BJ) relaxations and vibrations, in the DFT code (31 atoms): 246 s on 16 vCPUs (AMD EPYC).", "single points in four functionals, with PBE0's charges and bond orders, in the DFT code (31 atoms): 153 s on 16 vCPUs (AMD EPYC).", "PBE0-D3(BJ) relaxations and vibrations, in the DFT code (4 atoms): 29 s on 4 vCPUs (AMD EPYC).", "single points in four functionals, with PBE0's charges and bond orders, in the DFT code (4 atoms): 13 s on 4 vCPUs (AMD EPYC).", "PBE0-D3(BJ) relaxations and vibrations, in the DFT code (27 atoms): 251 s on 8 vCPUs (AMD EPYC).", "single points in four functionals, with PBE0's charges and bond orders, in the DFT code (27 atoms): 218 s on 8 vCPUs (AMD EPYC).", "CCSD(T) in a triple-zeta basis, and MP2 in a quadruple-zeta one, in the DFT code, 2 runs (27 to 31 atoms): 49 to 80 s each on one H200.", "CCSD(T) in a triple-zeta basis, and MP2 in a quadruple-zeta one, in the DFT code (4 atoms): 5 s on 4 vCPUs (AMD EPYC).", "PBE0-D3(BJ) single points of the two unrelaxed fragments, in the DFT code (27 atoms): 17 s on 8 vCPUs (AMD EPYC)."]}